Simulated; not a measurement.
{"formula": "Ni4Rh4Zn", "space_group": "I4/mmm", "property": "plasma frequency and Fermi velocity", "method": {"name": "r²SCAN", "program": "The DFT code and BoltzTraP2 26.3.1", "known_error": "In our tests on 28 metals, its plasma frequencies missed the measured ones by 13% in the median and were mostly too high, most of all in the magnets Fe and FeSn, at 1.7 and 2.6 times the measured."}, "notes": ["BoltzTraP2 interpolated the bands from 457 irreducible k-points. The sums over the Fermi surface are at 300 K, without spin–orbit coupling. The plasma frequency is Drude's, unscreened. All electrons are taken to have one mean free path λ, which isn't calculated. Correlations that make electrons heavier are left out.", "These are the figures of the magnetic order that is given, and can change much with that order.", "The remaining notes are on the crystal's structure and ground state.", "r²SCAN can give a metal moments that are too large, or that the real one lacks, and can choose the wrong order."], "caution": "The crystal's structure or ground state is in some doubt; see the notes after the results.", "structure": {"cell": {"a": 7.851, "c": 3.658}, "sites": [["Ni", "8i", 0.3407, 0, 0], ["Rh", "8h", 0.3309, 0.3309, 0], ["Zn", "2a", 0, 0, 0]], "relaxed_in": "r²SCAN", "starting_structure": "a calculated one from the Alexandria database"}, "values": {"plasma_frequency_eV": 4.74, "rms_fermi_velocity_1e5_m_per_s": 3.87, "resistivity_times_mean_free_path_1e-16_ohm_m2": 11.1, "lowest_plasma_frequency_eV": 4.71, "highest_plasma_frequency_eV": 4.75, "resistivity_times_mean_free_path_along_best_axis_1e-16_ohm_m2": 10.8, "resistivity_times_mean_free_path_along_worst_axis_1e-16_ohm_m2": 11.7, "spin_polarisation_of_current_percent": 61}, "ground_state": {"method": "r²SCAN", "program": "dft", "energy_above_hull_meV_per_atom": 55, "magnetic_order": "ferromagnetic"}, "notes_on_the_results": {"notes": ["The plasma frequency is 4.75 eV in the ab plane and 4.71 along c, with a root mean square of 4.74.", "The resistivity times λ is 10.8 × 10⁻¹⁶ Ω m² in the ab plane and 11.7 along c, with a harmonic mean of 11.1.", "The mean plasma frequency is 4.25 eV for the majority spin and 2.10 eV for the minority spin, which add in squares. In these sums the two spins have 0.21 and 0.51 states per eV and atom, with root-mean-square velocities of 6.40 and 2.04 × 10⁵ m/s. With one relaxation time, the current's spin polarisation is 61%, in favour of the majority spin.", "The remaining notes are on the crystal's structure and ground state.", "The ground state leaves out spin–orbit coupling, which is strong on Rh, and can change or remove the moments, and with them the order and any gap."]}, "run_times": {"this_property": ["r²SCAN single point with band energies, 5 runs (9 atoms, 1,029 k-points, spin-polarised): from 18 s (bands at 78 k-points) to 33 s (bands at 457 k-points) on 16 vCPUs (AMD EPYC), summing to 2.1 min.", "BoltzTraP2, band interpolation and Boltzmann transport, 3 runs (9 atoms, 18 bands): from 24 s (457 irreducible k-points) to 28 s (210 irreducible k-points) on 4 vCPUs (AMD EPYC), summing to 78 s.", "Together these used 40 vCPU-minutes."]}}